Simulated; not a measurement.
{"formula": "MnIr3", "space_group": "Pmmn", "property": "relaxed structure and formation energy", "method": {"name": "r²SCAN", "program": "dft", "known_error": "On magnetic metals in our tests, it missed measured formation enthalpies by 0.08 eV per atom and volumes by 2% on average. Its competing phases and elements may have used any of our builds. Put on one zero, their energies agreed within 0.13 meV per atom in nine of ten, but about one magnetic run in fifty ended in another state."}, "notes": ["A learned potential took the relaxation's first steps, and DFT finished it. No distortion of lower symmetry was looked for, except any that an order of spins or orbitals brings, so the crystal may be unstable against one.", "The values with spin–orbit coupling rest on a further run, with no atom moved and the spins started along c. All the others leave it out.", "The hull is built from a list of measured and predicted phases of these elements, in the same method. Most of those were relaxed by a learned potential and then loosely by DFT, which in a few left the potential's cell as it was.", "In our tests the cohesive energies of 22 transition metals missed by 0.4 eV per atom on average, and a compound carries its elements' errors in proportion.", "The states at the Fermi level are averaged over about 0.1 eV.", "A label such as Ir1 counts that element's sites, in the structure's order.", "The formation energy is relative to antiferromagnetic δ-Mn (lower in r²SCAN than its usual form) and fcc Ir.", "r²SCAN can give a metal moments that are too large, or that the real one lacks, and can choose the wrong order."], "values": {"formation_energy_eV_per_atom": -0.195, "energy_above_hull_meV_per_atom": 58, "cohesive_energy_eV_per_atom": 6.34, "band_gap_eV": 0.0, "states_at_fermi_level_per_eV_per_atom": 1.02, "unenhanced_sommerfeld_coefficient_mJ_per_K2_per_mol_of_atoms": 2.42, "density_g_per_cm3": 18.84, "volume_Å3_per_atom": 13.92, "magnetic_order": "antiferromagnetic", "kind_of_order_is_decided_in_this_method": true, "net_moment_μB_per_formula_unit": 0.0, "formation_energy_with_spin_orbit_eV_per_atom": -0.2, "band_gap_with_spin_orbit_eV": 0.0, "states_at_fermi_level_with_spin_orbit_per_eV_per_atom": 1.0, "dimensions_of_bonding": 3, "is_polar": false, "nearest_neighbours_Å": {"Mn–Ir": 2.67}, "neighbours": {"Mn": "12 Ir at 2.67 to 2.73 Å [anticuboctahedron]", "Ir1": "4 Mn (2 at 2.67 and 2 at 2.72 Å) and 8 Ir (6 at 2.69 and 2 at 2.73 Å) [anticuboctahedron]", "Ir2": "4 Mn (2 at 2.68, 1 at 2.71 and 1 at 2.73 Å) and 8 Ir at 2.69 to 2.74 Å [anticuboctahedron]"}, "shortest_distances_of_other_pairs_Å": {"Mn–Mn": 3.82}, "lowest_mixture_of_other_formulas": [{"formula": "MnIr7", "space_group": "Fm-3m", "share_of_atoms": 0.667, "formation_energy_eV_per_atom": -0.144, "structure_is_from": "Alexandria"}, {"formula": "MnIr", "space_group": "P4/mmm", "share_of_atoms": 0.333, "formation_energy_eV_per_atom": -0.471, "structure_is_by_analogy": true}], "energy_above_that_mixture_meV_per_atom": 58}, "structure": {"origin_choice": 2, "cell": {"a": 4.351, "b": 5.449, "c": 4.696}, "sites": [["Mn", "2a", 0.25, 0.25, 0.1649], ["Ir", "2b", 0.25, 0.75, 0.1635], ["Ir", "4e", 0.25, 0.5011, 0.6679]], "relaxed_in": "r²SCAN", "before_relaxation": {"source": "a calculated one from the Alexandria database", "space_group": "Pmmn", "origin_choice": 2, "cell": {"a": 4.339, "b": 5.437, "c": 4.716}, "sites": [["Mn", "2a", 0.25, 0.25, 0.1678], ["Ir", "2b", 0.25, 0.75, 0.1621], ["Ir", "4e", 0.25, 0.5011, 0.6702]]}}, "notes_on_the_results": {"notes": ["Another structure of this formula, one built by analogy with a form of FeIr₃, in space group I4/mmm, lies 42 meV per atom below the crystal. That structure has a formation energy of −0.237 eV per atom and 13.9 Å³ per atom, and is listed with 4 atoms in its primitive cell. On its own mesh of k-points, that structure's gap is zero in r²SCAN."]}, "run_times": {"relaxation_and_ground_state": ["The learned potential PET-OMat, first guess at the structure, which DFT may not use (8 atoms): 8 s on 4 vCPUs (Intel Xeon).", "r²SCAN single point, 9 runs (8 atoms, spin-polarised): from 9 s (96 k-points) to 23 s (300 k-points, light settings) on 4 vCPUs (AMD EPYC), summing to 2.7 min.", "r²SCAN single point, 12 runs (spin-polarised): from 8 s (16 atoms, 150 k-points, light settings) to 37 s (32 atoms, 84 k-points, light settings) on 16 vCPUs (AMD EPYC), summing to 3.2 min.", "r²SCAN relaxation, 4 runs (spin-polarised): from 9 s (8 atoms, 360 k-points, 6 steps) to 26 s (16 atoms, 180 k-points, 6 steps) on 16 vCPUs (AMD EPYC), summing to 71 s.", "r²SCAN single point with band energies (16 atoms, 432 k-points, bands at 192 k-points, spin-polarised): 45 s on 16 vCPUs (AMD EPYC).", "r²SCAN single point with density of states (16 atoms, 108 k-points, 864-point k-mesh for the density of states, spin-polarised): 22 s on 16 vCPUs (AMD EPYC).", "r²SCAN+SOC single point with density of states (16 atoms, 108 k-points, 864-point k-mesh for the density of states): 1.9 min on 16 vCPUs (AMD EPYC).", "Together these used 2.1 vCPU-hours."]}}